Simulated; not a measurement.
{"formula": "Rb2PdC2", "space_group": "P-3m1", "property": "effective masses", "method": {"name": "r²SCAN without spin–orbit coupling or phonons, as the bare bands' conductivity masses, averaged over each edge's carriers at 300 K", "program": "The DFT code and BoltzTraP2 26.3.1", "known_error": "In our tests against HSE06 with spin–orbit coupling, r²SCAN's mean masses were 8% off for the electrons of 12 semiconductors and 13% off for the holes of nine, which were mostly too light."}, "notes": ["A carrier's mass is the harmonic mean over directions.", "The distance to the next band is the least at one k-point, among the states within 0.1 eV of the edge.", "Values are capped at 50 mₑ. A heavier mass is only rough, and the interpolation's noise can make it far too light.", "The remaining notes are on the crystal's structure and ground state.", "In an intermetallic compound, boride, carbide or silicide of a transition metal, the gap in r²SCAN can be too wide as well as too narrow."], "structure": {"cell": {"a": 5.386, "c": 5.267}, "sites": [["Rb", "2d", "1/3", "2/3", 0.2834], ["Pd", "1a", 0, 0, 0], ["C", "2c", 0, 0, 0.3801]], "relaxed_in": "r²SCAN", "starting_structure": "a measured one from the Crystallography Open Database"}, "values": {"electron_mass_mₑ": 0.49, "electron_masses_by_direction_mₑ": {"in the ab plane": 0.9, "along c": 0.26}, "electron_density_of_states_mass_mₑ": 1.2, "effective_density_of_conduction_states_at_300_K_per_cm3": 3.3e+19, "conduction_bottom_at": "L", "distance_to_the_next_conduction_band_eV": 0.96, "hole_mass_mₑ": 0.79, "hole_masses_by_direction_mₑ": {"in the ab plane": "over 50", "along c": 0.26}, "hole_density_of_states_mass_mₑ": 13, "effective_density_of_valence_states_at_300_K_per_cm3": 1.1e+21, "valence_top_at": "L", "distance_to_the_next_valence_band_eV": 0.0}, "ground_state": {"method": "r²SCAN", "program": "dft", "energy_above_hull_meV_per_atom": 0, "magnetic_order": "none"}, "notes_on_the_results": {"notes": ["Holes, whose edge lies at L: 130 mₑ in the ab plane and 0.26 along c, with a harmonic mean of 0.79. Their density-of-states mass, with all bands and valleys, is 12.7 mₑ. At the edge's own wavevector, the next band lies 0.01 eV lower. Among the states within 0.1 eV of the edge, that vertical distance falls to zero."]}, "run_times": {"this_property": ["r²SCAN single point with band energies, 6 runs (5 atoms, 5×5×5 k-mesh): from 5 s (bands at 62 k-points) to 14 s (bands at 169 k-points) on 4 vCPUs (AMD EPYC), summing to 52 s.", "BoltzTraP2, band interpolation and Boltzmann transport (5 atoms, 4 bands, 720 irreducible k-points): 33 s on 4 vCPUs (AMD EPYC).", "Together these used 5.7 vCPU-minutes."]}}